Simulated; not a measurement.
{"film": "amorphous In–Ga–Zn oxide (In:Ga:Zn = 1:1:2)", "defect": "one H in an oxygen vacancy", "method": "Plane-wave PAW DFT in VASP 6.6.1, with the potentials In_d, Ga_d_GW, Zn, O and H, at 450 eV, in a periodic amorphous cell of about 72 metal atoms, made self-consistent at the one k-point (¼, ¼, ¼). Each run begins with a rough one in PBEsol, which in a charged cell gives a BRMIX warning, as it starts from neutral atoms. Every run is a single point at a structure that r²SCAN relaxed in our DFT code, in a cell that a learned potential had quenched. A defect's structure is a minimum from a search about one site. It needn't be the lowest there, nor its charge the stable one. The cell has one defect for about 100 O, and a uniform background cancels any charge. Its O are matched to the perfect film's by the least movement, which also names any vacant site, and a distance from the defect is from the nearest of that site and its H. r²SCAN and LAK are meta-GGAs, and HSE06 is a screened hybrid. A hyperfine coupling, as ESR or ENDOR sees it, is between the cell's one unpaired electron and a nucleus, with the atoms at rest, scalar relativity and no spin–orbit coupling. It has an isotropic (Fermi contact) part and a dipolar one, and its principal values include both. The core's polarisation is included for O, and left out for the metals. The nuclear g-factors are 5.586 for ¹H, −0.758 for ¹⁷O, 1.231 for ¹¹⁵In, 1.344 for ⁶⁹Ga and 0.350 for ⁶⁷Zn, from PySCF's table. An atom's spin is that within its own sphere, so the atoms' spins add up to less than one, and H's small sphere holds only about 37% of a neutral H atom's. The spread is the share of the atoms over which the spin lies, by the participation ratio of their spins' sizes. The pattern's standard deviation is that in field of all the ESR lines together, resolved splittings included, from the couplings of all the cell's In, Ga and H, taken as those isotopes, over all directions, at a g of 2 and in a much greater field. It isn't one line's width, and where one nucleus gives most of it, ESR may see separate lines. In, Ga and Zn count as bonded to O within 2.65, 2.35 and 2.5 Å, and to H within 2.45, 2.2 and 2.25, and H to O within 1.3.", "film's_making": "The film is modelled by 8 cubic, periodic and stoichiometric cells of 162 atoms, with no surface and no hydrogen of their own. A learned potential cooled each from a melt, at 30 K/ps from 1,900 to 700 K, at no pressure. Most compositions were cooled more slowly, but those like this one then tend to crystallise. r²SCAN relaxed the cells to zero pressure, though a cube keeps a shear stress of about 1 GPa, and aged them: it put a vacancy (neutral, and +2) or a proton at each O, or a hydride beside each metal atom, relaxed, undid that and relaxed again, and kept any form that was over 0.04 eV lower with no O–O or metal–metal bond. A wider search can still find lower ones. A sputtered or ALD film isn't made so, and its structure may differ.", "known_errors": "Such a form is almost never the stable one, and many sites have none. Of about 2,100, 99% lay over the mean of the two neighbouring charges in HSE06, and a neutral H atom by 1.7 to 3.2 eV. In eight small radicals in r²SCAN, each element's largest principal values were on average within 3% of those of PySCF with all electrons. In another, whose spin lies in a p orbital of O, r²SCAN's isotropic part there was 50% too large, and HSE06's 4%. At a Zn with spin in its d shell, the core's term that is left out can exceed the isotropic coupling. In six defects' cells in r²SCAN, four k-points moved the largest isotropic coupling by at most 3%, though in three the gap closed, so a larger cell, which wasn't tried, might not hold the electron so. LAK's and HSE06's values are at r²SCAN's structure, and would differ at their own. No second code has repeated a film.", "lab_check": "Against the largest principal values at ten nuclei, of interstitial Zn in ZnSe, H in CaF₂, muonium in MgO and the radicals ZnH, GaO and InO, HSE06's median miss was 5%, with eight within 30%, which passes our bars of 15% and three quarters. r²SCAN's was 5%, and LAK's 6%. But the only Ga and In among them, in GaO and InO, were 46 and 68% too small in HSE06, 30 and 44% in r²SCAN, and 10 and 12% in LAK. We found no measured coupling of a vacancy, or in a film.", "series": "Hyperfine couplings: single H atoms in oxygen vacancies in amorphous In–Ga–Zn oxide (In:Ga:Zn = 1:1:2)", "cell": {"name": "cell 6, site 156", "atoms_with_no_defect": "In18 Ga18 Zn36 O90", "side_Å": 12.8, "film's_density_g/cm³": 5.67}, "charge": "0", "hydrogen_is": "H on metal", "metals_about_the_vacant_site_in_the_perfect_film": "Ga2Zn", "atoms_within_4_Å_of_the_defect_or_described_below,_by_their_numbers_in_this_cell,_xyz_in_Å": "the vacant site: 2.93 1.06 -0.08; H 161: 0.00 0.00 0.00; Ga 19: -1.19 -0.95 0.54; Ga 35: 0.35 1.72 0.37; In 0: 4.41 0.57 1.06; O 111: 1.40 1.69 -1.16; Zn 61: 3.50 -0.74 -1.24; O 144: 0.48 1.09 2.19; O 108: -1.49 2.16 -0.38; O 147: -0.32 -2.58 0.52; O 153: -2.41 -0.74 -0.84; O 139: 3.45 3.67 -0.57; O 90: 3.33 1.32 2.65; O 95: 2.17 -1.80 -0.38; O 98: -2.17 -0.36 1.97; In 13: 4.96 2.71 -1.60; Zn 41: 0.16 1.38 -2.69; O 93: 5.97 1.69 0.16; Ga 21: -2.57 1.02 -1.44; Ga 30: 2.04 3.44 -1.90; O 79: 5.30 -0.98 -0.49; Zn 63: 0.79 -2.83 -1.32; O 132: 3.36 2.68 -3.07; Zn 40: -1.28 0.90 3.09; O 104: 3.40 -0.62 -3.10; O 140: -0.09 -2.03 -2.86; Ga 22: 1.85 0.45 3.22; O 92: 5.75 0.95 -2.31; O 137: -1.68 0.98 -3.05; O 131: 0.40 3.59 0.64; Ga 25: 2.55 -2.38 1.25; Ga 33: 3.11 1.04 -3.85; O 112: 2.32 -1.42 2.90; O 130: 5.45 -0.61 2.50; In 17: -4.53 -1.77 -4.07; Zn 53: 5.91 -2.30 -1.88", "about_this_form": ["In r²SCAN this form's highest filled level lies over the conduction edge or within 0.3 eV of it, so in a larger cell the band may take its electrons."], "electrons": "one more than O²⁻, OH⁻, H⁻ and H₂ need", "energy_over_the_mean_of_the_two_neighbouring_charges'_forms_in_HSE06_in_dft,_which_is_positive_if_this_form_is_never_the_stable_one_eV": 0.4, "spin's_spread": {"r²SCAN": 0.043, "LAK": 0.04, "HSE06": 0.034}, "atom_with_the_most_spin_in_its_sphere": {"r²SCAN": "In 0", "LAK": "In 0", "HSE06": "In 0"}, "nuclei,_which_are_any_H_and_the_atoms_with_the_most_spin_or_contact_density": [{"nucleus": "¹H of atom 161", "neighbours_(and_how_many_O_each_metal_has)": "Ga at 1.61 Å (3 O), Ga at 1.79 Å (4 O); nearest O at 2.48 and 2.49 Å", "spin_in_s,_p_and_d": {"r²SCAN": "0.001 0.000 0.000", "LAK": "0.001 0.000 0.000", "HSE06": "0.001 0.000 0.000"}, "isotropic_coupling_MHz": {"r²SCAN": 5.1, "LAK": 4.2, "HSE06": 3.4}, "principal_values_MHz": {"r²SCAN": [4.1, 4.2, 7.0], "LAK": [3.1, 3.3, 6.1], "HSE06": [2.3, 2.4, 5.5]}}, {"nucleus": "¹¹⁵In of atom 0", "neighbours": "O at 2.06, 2.12, 2.14 and 2.37 Å; nearest metal Zn at 2.80 Å", "from_the_defect_Å": 1.93, "in_the_perfect_film": "O at 2.05, 2.09, 2.10, 2.11 and 2.32 Å; nearest metal Zn at 2.97 Å", "moved_from_there_Å": 0.21, "spin_in_s,_p_and_d": {"r²SCAN": "0.126 0.073 0.007", "LAK": "0.135 0.081 0.004", "HSE06": "0.153 0.076 0.010"}, "isotropic_coupling_MHz": {"r²SCAN": 4017, "LAK": 4163, "HSE06": 4380}, "principal_values_MHz": {"r²SCAN": [3939, 3945, 4168], "LAK": [4076, 4083, 4331], "HSE06": [4293, 4299, 4548]}}, {"nucleus": "¹⁷O of atom 79", "neighbours_(and_how_many_O_each_metal_has)": "Zn at 1.96 Å (3 O), Zn at 2.02 Å (4 O), In at 2.19 Å (6 O), Ga at 2.23 Å (6 O), In at 2.37 Å (4 O)", "from_the_defect_Å": 3.15, "in_the_perfect_film": "Zn at 2.05 Å (4 O), Zn at 2.06 Å (4 O), Ga at 2.12 Å (6 O), In at 2.22 Å (6 O), In at 2.32 Å (5 O)", "moved_from_there_Å": 0.19, "spin_in_s,_p_and_d": {"r²SCAN": "0.011 0.087 0.000", "LAK": "0.011 0.089 0.000", "HSE06": "0.012 0.091 0.000"}, "isotropic_coupling_MHz": {"r²SCAN": -98, "LAK": -102, "HSE06": -106}, "principal_values_MHz": {"r²SCAN": [-81, -82, -132], "LAK": [-86, -86, -134], "HSE06": [-88, -88, -142]}}, {"nucleus": "¹⁷O of atom 90", "neighbours_(and_how_many_O_each_metal_has)": "Ga at 1.81 Å (4 O), Zn at 1.95 Å (4 O), In at 2.06 Å (4 O)", "from_the_defect_Å": 2.77, "in_the_perfect_film": "Ga at 1.81 Å (4 O), Zn at 1.95 Å (4 O), In at 2.05 Å (5 O)", "moved_from_there_Å": 0.27, "spin_in_s,_p_and_d": {"r²SCAN": "0.008 0.069 0.000", "LAK": "0.008 0.074 0.000", "HSE06": "0.008 0.070 0.000"}, "isotropic_coupling_MHz": {"r²SCAN": -68.1, "LAK": -70.6, "HSE06": -70.4}, "principal_values_MHz": {"r²SCAN": [-54.3, -54.5, -95.5], "LAK": [-57.1, -57.2, -97.3], "HSE06": [-56.1, -56.4, -98.8]}}, {"nucleus": "⁶⁷Zn of atom 61", "neighbours": "O at 1.87, 1.90 and 1.96 Å; nearest metal In at 2.80 Å", "from_the_defect_Å": 2.21, "in_the_perfect_film": "O at 1.89, 1.94, 2.02 and 2.05 Å; nearest metal In at 2.97 Å", "moved_from_there_Å": 0.23, "spin_in_s,_p_and_d": {"r²SCAN": "0.012 0.017 0.013", "LAK": "0.011 0.017 0.013", "HSE06": "0.013 0.018 0.012"}, "isotropic_coupling_MHz": {"r²SCAN": 54.4, "LAK": 48.9, "HSE06": 56.6}, "principal_values_MHz": {"r²SCAN": [48.6, 50.3, 64.2], "LAK": [42.7, 44.1, 60.0], "HSE06": [50.7, 52.4, 66.7]}}, {"nucleus": "⁶⁷Zn of atom 53", "neighbours": "O at 1.87, 1.99, 2.02 and 2.03 Å; nearest metal Zn at 2.95 Å", "from_the_defect_Å": 4.84, "in_the_perfect_film": "O at 1.86, 1.99, 2.04 and 2.06 Å; nearest metal Ga at 2.87 Å", "moved_from_there_Å": 0.15, "spin_in_s,_p_and_d": {"r²SCAN": "0.004 0.003 0.003", "LAK": "0.004 0.003 0.003", "HSE06": "0.004 0.004 0.002"}, "isotropic_coupling_MHz": {"r²SCAN": 16.8, "LAK": 15.6, "HSE06": 15.3}, "principal_values_MHz": {"r²SCAN": [15.5, 16.1, 18.9], "LAK": [14.3, 14.8, 17.6], "HSE06": [14.1, 14.6, 17.3]}}, {"nucleus": "¹¹⁵In of atom 17", "neighbours": "O at 2.09, 2.11, 2.16, 2.20 and 2.21 Å; nearest metal In at 3.03 Å", "from_the_defect_Å": 6.34, "in_the_perfect_film": "O at 2.09, 2.11, 2.18, 2.19 and 2.21 Å; nearest metal In at 3.05 Å", "moved_from_there_Å": 0.05, "spin_in_s,_p_and_d": {"r²SCAN": "0.002 0.000 0.000", "LAK": "0.002 0.000 0.000", "HSE06": "0.001 0.000 0.000"}, "isotropic_coupling_MHz": {"r²SCAN": 67.3, "LAK": 48.6, "HSE06": 36.7}, "principal_values_MHz": {"r²SCAN": [66.8, 66.8, 68.2], "LAK": [48.1, 48.1, 49.5], "HSE06": [36.3, 36.3, 37.5]}}], "ESR_pattern's_standard_deviation_mT": {"whole": {"r²SCAN": 412.5, "LAK": 427.5, "HSE06": 449.7}, "without_the_nucleus_that_adds_most": {"r²SCAN": 11.3, "LAK": 8.0, "HSE06": 7.1}}, "run_times": ["r²SCAN single point with spin, and hyperfine couplings, in VASP (162 atoms): 1,493 s on 16 vCPUs (Intel Xeon).", "LAK single point with spin, and hyperfine couplings, in VASP (162 atoms): 2,164 s on 16 vCPUs (AMD EPYC).", "HSE06 single point with spin, and hyperfine couplings, in VASP (162 atoms): 3,352 s on 32 vCPUs (AMD EPYC)."]}